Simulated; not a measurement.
{"formula": "Cs2TaCl6", "space_group": "Fm-3m", "property": "lattice thermal conductivity", "of": {"temperature_K": 300}, "method": {"name": "harmonic phonons by finite displacements in r²SCAN+rVV10", "program": "Our DFT code for the forces and phonopy 4.13 for the interpolation, with our own scripts for the force constants and sums", "known_error": "In our tests of r²SCAN, 11 of 136 crystals with a measured structure had an imaginary mode, and in 7 crystals whose lowest mode was at 20i to 73i cm⁻¹, VASP's lay within 9 cm⁻¹ of it."}, "notes": ["Its magnetic state has less symmetry than its space group, as has any distortion that comes with it, which can split modes, and where it makes two kinds of one named point, the softer is listed.", "The values leave out spin–orbit coupling.", "The remaining notes are on the crystal's structure and ground state.", "Without a U, the gap in r²SCAN+rVV10 of a compound with moments on an open d shell can be several times too narrow.", "The magnetic orders were compared without spin–orbit coupling, which is strong on Ta, and can change which is lowest.", "r²SCAN+rVV10 can choose the wrong magnetic order, or give one to a crystal that really has none."], "caution": "Some of these results are doubtful; see the notes after them.", "structure": {"cell": {"a": 10.217}, "sites": [["Cs", "8c", 0.25, 0.25, 0.25], ["Ta", "4a", 0, 0, 0], ["Cl", "24e", 0.2365, 0, 0]], "relaxed_in": "r²SCAN+rVV10", "starting_structure": "a measured one from the Crystallography Open Database"}, "values": {"conductivity_W_per_m_K": null}, "ground_state": {"method": "r²SCAN+rVV10", "program": "our DFT code", "energy_above_hull_meV_per_atom": 0, "magnetic_order": "ferromagnetic"}, "notes_on_the_results": {"notes": ["No conductivity was calculated, since the Boltzmann equation needs every phonon to be real.", "There are imaginary modes at 1 of the 4 wavevectors that were calculated. The lowest calculated mode is 258i cm⁻¹ at X. It has 100% of its kinetic energy on Cl, and moves the atoms mostly across the wavevector. Cl moves furthest. So the crystal, as calculated, would distort at 0 K.", "In a magnet with a gap, an imaginary mode of over half the spectrum's highest frequency may mean that the electrons' calculated state is itself unstable, or nearly so, to another order of charges or orbitals. Its size may then be far off, and it needn't show that the real crystal distorts.", "The remaining notes are on the crystal's structure and ground state.", "A distortion to a lower symmetry strains the crystal by up to 0.8% and shifts atoms by up to 0.03 Å, which is averaged out in the structure that is given."]}, "run_times": {"this_property": ["Our DFT code, r²SCAN+rVV10 single point, 31 runs (spin-polarised): from 13 s (9 atoms, 6×6×6 k-mesh) to 2.7 min (18 atoms, 108 k-points) on 16 vCPUs (AMD EPYC), summing to 48 min.", "Our DFT code, PBEsol+U single point, 4 runs (9 atoms, spin-polarised): from 6 s (3×3×3 k-mesh, light settings) to 9 s (50 k-points) on 4 vCPUs (AMD EPYC), summing to 30 s.", "Our DFT code, PBEsol+U search for the lowest filling of the orbitals, 2 runs (9 atoms, 2×2×2 k-mesh, spin-polarised, light settings): 3 to 35 s each on 4 vCPUs.", "Our DFT code, PBEsol+U relaxation (9 atoms, 50 k-points, spin-polarised, 6 steps): 17 s on 4 vCPUs (AMD EPYC).", "Our DFT code, PBEsol+U relaxation (9 atoms, 5×5×5 k-mesh, spin-polarised, 2 steps): 8 s on 16 vCPUs (AMD EPYC).", "Our DFT code, PBEsol+U single point with band energies, 3 runs (9 atoms, 5×5×5 k-mesh, spin-polarised): from 14 s (bands at 22 k-points) to 17 s (bands at 33 k-points) on 4 vCPUs (AMD EPYC), summing to 45 s.", "Our DFT code, PBEsol+U DFPT permittivity and Born charges with their ground state (9 atoms, 108 k-points, 144-point k-mesh for the field's response in a reduced basis, 480-point k-mesh for the sum of the electric susceptibility, spin-polarised): 2.5 min on 16 vCPUs (AMD EPYC).", "phonopy, phonon spectrum and thermal properties from given force constants (9 atoms): 3 s on 4 vCPUs (AMD EPYC).", "phonopy, phonon density of states from given force constants (9 atoms): 2 s on 4 vCPUs (AMD EPYC).", "Together these used 14 vCPU-hours."]}}